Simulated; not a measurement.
{"formula": "CoO", "space_group": "Fm-3m", "property": "the elastic constants, and the bulk, shear and Young's moduli", "method": {"name": "small strains, starting from the crystal as relaxed in r²SCAN+D4", "program": "our DFT code", "run_in": "r²SCAN+D4", "as_run": ["Our DFT code strained the relaxed crystal, in r²SCAN+D4."], "in_general": "The cell is strained slightly along each independent direction, its atoms are relaxed, and the elastic constants are read from the stresses, in the ground state's own method and magnetic order. The moduli are Hill's means for a dense polycrystal at 0 K. They say how a perfect crystal gives at first, and nothing of when it yields or breaks. Our DFT code, VASP or ABINIT gives the forces and stresses, and our own scripts fit the constants to them. Outside our DFT code they also relax the atoms, and they correct VASP's stress for its cutoff."}, "notes": ["Our DFT code strained the relaxed crystal, in r²SCAN+D4."], "values": {"bulk_modulus_in_GPa": 202, "shear_modulus_in_GPa": 70, "Young's_modulus_in_GPa": 188}, "structure": {"cell": {"a": 4.222}, "sites": [["Co", "4a", 0, 0, 0], ["O", "4b", 0.5, 0.5, 0.5]], "relaxed_in": "r²SCAN+D4", "starting_structure": "a measured one from the Crystallography Open Database"}, "notes_on_the_results": {"notes": ["Elastic constants in GPa (atoms relaxed under strains of about 1%, averaged over magnetic domains): C₁₁ = 305, C₁₂ = 151, C₄₄ = 65.2.", "A polycrystal, by Hill's mean: bulk modulus 202 GPa, shear modulus 69.7 GPa, Young's modulus 188 GPa, Poisson's ratio 0.35.", "A scan of these strained cells with the program dftd4 found no sharp step in D4."]}, "run_times": {"this_calculation": ["Our DFT code, r²SCAN+D4 relaxation in a fixed cell for the elastic constants, with its SCF unconverged, 5 runs (4 atoms, 1,372 k-points, spin-polarised): 10 to 62 s each on 16 vCPUs (Intel Xeon), summing to 3.5 min.", "Our DFT code, r²SCAN+D4 relaxation in a fixed cell for the elastic constants, 5 runs (4 atoms, 1,372 k-points, spin-polarised, 1 step): 19 to 51 s each on 16 vCPUs (Intel Xeon), summing to 2.6 min.", "dftd4, D4 dispersion coefficients under strain (4 atoms): 1 s on 4 vCPUs (AMD EPYC).", "Together these used 98 vCPU-minutes."]}}